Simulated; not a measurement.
{"formula": "Bi2NiGeO6", "space_group": "R3", "property": "altermagnetism and spin splitting", "method": {"name": "r²SCAN+U (U = 2.4 eV on Ni)", "program": "dft", "known_error": "Its classing of a given order agreed with a second analysis for all 137 antiferromagnets in our tests, so it is as sure as the calculated order and structure."}, "notes": ["The values leave out spin–orbit coupling.", "The remaining notes are on the crystal's structure and ground state.", "In our tests on oxides of divalent Mn or Ni, the gap in r²SCAN with a U was mostly too narrow, by up to 1.8 eV.", "With spin–orbit coupling a gap in r²SCAN+U is usually too narrow, so it needn't be nearer the real one than the gap without.", "r²SCAN+U can choose the wrong magnetic order, or give one to a crystal that really has none."], "values": {"is_altermagnet": false, "largest_spin_moment_within_a_sphere_μB": 1.69}, "structure": {"cell": {"a": 5.524, "c": 13.636}, "sites": [["Bi", "3a", 0, 0, 0], ["Bi", "3a", 0, 0, 0.5005], ["Ni", "3a", 0, 0, 0.2257], ["Ge", "3a", 0, 0, 0.721], ["O", "9b", 0.0006, 0.441, 0.4559], ["O", "9b", 0.115, 0.7487, 0.2945]], "relaxed_in": "r²SCAN+U (U = 2.4 eV on Ni)", "starting_structure": "a calculated one from the Alexandria database"}, "ground_state": {"method": "r²SCAN+U", "program": "dft", "energy_above_hull_meV_per_atom": 66, "magnetic_order": "antiferromagnetic"}, "notes_on_the_results": {"notes": ["In the calculated order, spins are opposed in 2/3 of the Ni–Ni pairs at 5.52 Å and in 2/3 at 5.55 Å. The real crystal's pattern can be another.", "It isn't an altermagnet, since a translation takes one spin's atoms to the other's, which makes the two spins' bands the same at every k-point. None of the orders that were searched is one."]}}